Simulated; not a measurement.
{"property": "how strain changes a hop's barrier", "host": "zinc-blende GaP", "formula": "GaP", "defect": "an interstitial Ti", "symbol": "Ti_i", "method": "Plane-wave PAW DFT, in a supercell of 256 sites with one k-point away from Γ, Gaussian smearing of 0.01 eV and no symmetry, at 0 K and without vibrations, dispersion or spin–orbit coupling. The starts are the lowest form and the highest saddle of the lowest path for long-range travel that a search with elastic bands had found in r²SCAN, without strain and with an older build. r²SCAN relaxed the atoms to 0.005 eV/Å without strain, and to 0.01 at each strain of the series. The saddle, to twice those forces, came from a minimum-mode search that tested its curvature and order once but not its ends, and was mostly followed by relaxations across that mode and our own Newton steps along it. HSE06 and PBEsol each moved the atoms again, without strain. Each method has its own lattice and elastic constants, and its cutoff's middle is 450 eV in r²SCAN, 390 eV in HSE06 and 390 eV in PBEsol. Each relaxed cell was searched for lower electronic states, with an open shell's net spin held. A strained one starts from the unstrained structure and magnetic order, so another form may come lower under strain. Dipoles come from the stress less the perfect supercell's, averaged over the defect's own symmetry. Charged formation energies have Kumagai and Oba's correction, with r²SCAN's static permittivity and its slope in the strain. Their dipoles take the band edge's own slope, in place of the program's estimated offset. A barrier is a plain difference of energies.", "known_error": "This kind missed its check against measurements. The main methods missed five measured migration volumes, all small, by 93% of their mean size on average. Only one was in a host with a gap, germanium, where r²SCAN has the right sign but over twice the size. No saddle's anisotropy was checked. A migration volume can depend on the supercell's size, mostly in oxides and Ge. In r²SCAN a larger supercell changed 13 of 77 migration volumes by over 10% and 0.5 Å³, with a median of 19% among those. Ten of them were among the 32 in oxides, and two among the five in Ge.", "definitions": "Strain and stress are positive in tension. The conventional cell's a lies along x and its b in the plane of x and y, and tensors are listed as xx, yy, zz, yz, xz and xy. The elastic dipole is minus the formation energy's slope in the strain, with the atoms' chemical potentials fixed. The relaxation volume is that energy's slope in the pressure, where 1 Å³ is 6.24 meV/GPa. It's the crystal's change of volume at a fixed number of sites. An atom's listed neighbours are only its nearest, and may leave out bonds that are over about a tenth longer. A charged defect's values depend on where its electrons go, and have the Fermi level tied to the valence band's top unless they name the conduction band. Where a strain splits either edge, dipoles and slopes take its mean. The barrier is the saddle's energy over the lowest form's, which needn't lie beside it, and leaves out the defect's formation. The migration dipole is the saddle's less the mean over the lowest form's orientations, and a positive migration volume means that pressure raises the barrier. Under biaxial strain the crystal is a film on the named plane with a free face, and under uniaxial stress a bar along the named direction with free sides, both by linear elasticity. Planes or directions that are alike in r²SCAN are listed apart where another method tells them apart. They may be alike only by chance. Otherwise that method's state has less symmetry, or a slight distortion was averaged away in r²SCAN, and then which of them is singled out is arbitrary. Slopes are for the printed orientation under each equivalent plane or direction. The series takes at each sign the one that lowers the energy most, as if the defect could turn, and does so for the form and the saddle separately, so it gives the easiest copy of this hop, which needn't be enough for long-range travel. The barrier's slopes hold only while a strain splits the lowest form's orientations by less than kT.", "notes": ["This charge needn't be the stable one at a given Fermi level.", "In HSE06 the program doubted the state or energy of the saddle (changed_orbitals)."], "host_crystal": {"space_group": "F-43m", "a_b_c_Å": {"r²SCAN": [5.452, 5.452, 5.452], "HSE06": [5.465, 5.465, 5.465], "PBEsol": [5.438, 5.438, 5.438]}, "volume_per_atom_Å3": {"r²SCAN": 20.26, "HSE06": 20.4, "PBEsol": 20.1}, "bulk_modulus_GPa": {"r²SCAN": 88, "HSE06": 88, "PBEsol": 85}, "elastic_constants_in_r²SCAN_GPa": {"C11": 142, "C12": 61, "C44": 73}, "band_gap_eV": {"r²SCAN": 1.85, "HSE06": 2.27, "PBEsol": 1.46}, "gap_under_pressure_meV_per_GPa": {"r²SCAN": -19.1, "HSE06": -20.1, "PBEsol": -21.1}}, "lowest_form": {"charge": 1, "net_spin_μB": 3, "structure_in_r²SCAN": {"point_group_within_0.04_Å": "-43m", "in_words": "One Ti lies between the sites, with 4 Ga at 2.56 Å and 6 P at 2.73 Å. The largest moments, in μB, are 1.74 on Ti, 0.10 on P, 0.10 on P and 0.10 on P.", "nearest_atoms_Å": ["Ti 0.00 0.00 0.00", "Ga -1.48 1.48 1.48", "Ga 1.48 -1.48 1.48", "Ga -1.48 -1.48 -1.48", "Ga 1.48 1.48 -1.48", "P 0.00 0.00 -2.73", "P 0.00 -2.73 0.00", "P 2.73 0.00 0.00", "P -2.73 0.00 0.00", "P 0.00 2.73 0.00", "P 0.00 0.00 2.73"]}, "Bader_charges_and_volumes_in_r²SCAN": "Ti +1.14 e and 11.5 Å³; the perfect host's Ga +0.92 e and 14.7 Å³; the perfect host's P -0.92 e and 25.8 Å³", "elastic_dipole_eV": {"r²SCAN": [6.9, 6.9, 6.9, 0.0, 0.0, 0.0], "HSE06": [6.5, 6.5, 6.5, 0.0, 0.0, 0.0], "PBEsol": [5.6, 5.6, 5.6, 0.0, 0.0, 0.0]}, "relaxation_volume_Å3": {"r²SCAN": 12.5, "HSE06": 11.8, "PBEsol": 10.5}, "relaxation_volume_with_the_Fermi_level_at_the_conduction_band_Å3": {"r²SCAN": 9.5, "HSE06": 8.6, "PBEsol": 7.1}}, "saddle": {"charge": 1, "net_spin_μB": 3, "structure_in_r²SCAN": {"point_group_within_0.04_Å": "m", "in_words": "One Ti lies between the sites, with 3 P at 2.40 to 2.44 Å and 3 Ga at 2.48 to 2.57 Å. The host's other largest moves are Ga by 0.32 Å, Ga by 0.32 Å and Ga by 0.30 Å. The largest moments, in μB, are 1.63 on Ti, 0.15 on P, 0.15 on P and 0.13 on Ga.", "nearest_atoms_Å": ["Ti 0.00 0.00 0.00", "P 0.54 -2.28 -0.54", "P 0.69 0.48 2.29", "P -2.29 0.48 -0.69", "Ga -0.89 2.14 0.89", "Ga -0.94 -0.92 -2.21", "Ga 2.21 -0.92 0.94"]}, "Bader_charges_and_volumes_in_r²SCAN": "Ti +1.15 e and 12.0 Å³", "elastic_dipole_eV": {"r²SCAN": [12.3, 12.7, 12.3, 0.8, 3.3, -0.8], "HSE06": [11.2, 12.3, 12.4, 0.5, 3.8, -1.3], "PBEsol": [11.3, 12.0, 11.3, 0.7, 2.8, -0.7]}, "relaxation_volume_Å3": {"r²SCAN": 22.7, "HSE06": 21.9, "PBEsol": 21.8}, "relaxation_volume_with_the_Fermi_level_at_the_conduction_band_Å3": {"r²SCAN": 19.7, "HSE06": 18.7, "PBEsol": 18.4}}, "hop": {"largest_moves_between_its_ends": "Ti by (-1.4, -1.4, 1.4) Å", "barrier_eV": {"r²SCAN": 1.77, "HSE06": 1.78, "PBEsol": 1.75}, "migration_dipole_eV": {"r²SCAN": [5.5, 5.8, 5.5, 0.8, 3.3, -0.8], "HSE06": [4.7, 5.8, 5.9, 0.5, 3.8, -1.3], "PBEsol": [5.8, 6.4, 5.8, 0.7, 2.8, -0.7]}, "migration_volume_Å3": {"r²SCAN": 10.2, "HSE06": 10.0, "PBEsol": 11.3}, "slopes_of_the_barrier": {"meV_per_%_of_biaxial_strain": {"(0 0 1)": {"r²SCAN": -66, "HSE06": -55, "PBEsol": -70}, "(0 1 0)": {"r²SCAN": -60, "HSE06": -56, "PBEsol": -58}, "(1 0 0)": {"r²SCAN": -66, "HSE06": -77, "PBEsol": -70}}, "meV_per_%_of_strain_under_uniaxial_stress": {"[1 1 0]": {"r²SCAN": -24, "HSE06": -14, "PBEsol": -27}, "[1 -1 0], [0 1 1]": {"r²SCAN": -40, "HSE06": -41, "PBEsol": -42}, "[1 0 -1]": {"r²SCAN": 4, "HSE06": 11, "PBEsol": 0}, "[0 1 -1]": {"r²SCAN": -24, "HSE06": -33, "PBEsol": -27}, "[1 0 1]": {"r²SCAN": -63, "HSE06": -66, "PBEsol": -57}}}, "classical_rates_with_an_assumed_prefactor_of_1e13_per_s": {"at_400_°C": {"log10_of_hops_per_s": {"r²SCAN": -0.2, "HSE06": -0.3, "PBEsol": -0.1}, "factor_at_1_GPa_of_pressure": {"r²SCAN": 0.33, "HSE06": 0.34, "PBEsol": 0.3}, "range_of_the_methods_in_decades": 0.2}}}, "agreement_of_the_methods": "Each of the defect's volumes and slopes has 3 methods. Of the 13 that aren't close to zero, they agree on every sign, and their range is a median 14% of the largest size.", "series_in_r²SCAN": {"hydrostatic_pressure": {"volume_change_%": [-1.5, 0.0, 1.5], "pressure_GPa": [1.36, 0.0, -1.27], "lowest_form": {"mean_distance_from_Ti_to_its_4_nearest_Ga_Å": [2.555, 2.564, 2.574]}, "saddle": {"mean_distance_from_Ti_to_its_3_nearest_P_Å": [2.413, 2.425, 2.438]}, "barrier_eV": [1.853, 1.768, 1.685]}, "biaxial_strain_on_(0 0 1)_unless_another_is_named": {"strain_%": [-2.0, -1.0, 0.0, 1.0, 2.0], "stress_GPa": [-3.24, -1.57, 0.0, 1.46, 2.83], "volume_change_per_unit_strain": 1.15, "lowest_form": {"mean_distance_from_Ti_to_its_4_nearest_Ga_Å": [2.55, 2.557, 2.564, 2.571, 2.579]}, "saddle": {"plane": ["(0 1 0)", "(0 1 0)", null, "(0 0 1)", "(0 0 1)"], "mean_distance_from_Ti_to_its_3_nearest_P_Å": [2.403, 2.416, 2.425, 2.43, 2.436]}, "barrier_eV": [1.87, 1.824, 1.768, 1.69, 1.596]}, "uniaxial_stress_along_[1 1 0]_unless_another_is_named": {"strain_%": [-1.0, 0.0, 1.0], "stress_GPa": [-1.52, 0.0, 1.45], "volume_change_per_unit_strain": 0.56, "lowest_form": {"mean_distance_from_Ti_to_its_4_nearest_Ga_Å": [2.561, 2.564, 2.568]}, "saddle": {"direction": ["[1 0 -1]", null, "[1 0 1]"], "mean_distance_from_Ti_to_its_3_nearest_P_Å": [2.424, 2.425, 2.435]}, "barrier_eV": [1.761, 1.768, 1.705]}}, "run_times": ["r²SCAN relaxation and search for lower states of the perfect supercell, in the DFT code (256 atoms): 176 s on 32 vCPUs (AMD EPYC).", "r²SCAN relaxation and search for lower states, in the DFT code (257 atoms): 248 s on 32 vCPUs (AMD EPYC).", "r²SCAN relaxations and searches for lower states under strain of the perfect supercell, in the DFT code, 6 runs (256 atoms): 272 to 649 s each on 32 vCPUs (AMD EPYC).", "r²SCAN relaxations and searches for lower states under strain, in the DFT code (257 atoms): 1,813 s on 32 vCPUs (AMD EPYC).", "r²SCAN saddle search and search for lower states, in the DFT code (257 atoms): 4,144 s on 32 vCPUs (AMD EPYC).", "r²SCAN saddle searches and searches for lower states under strain, in the DFT code (257 atoms): 6,018 s on 32 vCPUs (AMD EPYC).", "HSE06 relaxation and search for lower states of the perfect supercell, in the DFT code (256 atoms): 56 s on one H200.", "HSE06 relaxation and search for lower states, in the DFT code (257 atoms): 62 s on one H100.", "HSE06 saddle search and search for lower states, in the DFT code (257 atoms): 1,383 s on one H100.", "PBEsol relaxation and search for lower states of the perfect supercell, in the DFT code (256 atoms): 196 s on 16 vCPUs (AMD EPYC).", "PBEsol relaxation and search for lower states, in the DFT code (257 atoms): 569 s on 16 vCPUs (AMD EPYC 9755).", "PBEsol saddle search and search for lower states, in the DFT code (257 atoms): 1,505 s on 16 vCPUs (AMD EPYC 9755)."]}